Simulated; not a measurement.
{"formula": "BaSe2", "space_group": "C2/c", "property": "self-trapping of a carrier as a small polaron", "of": {"carrier": "electron"}, "method": {"name": "r²SCAN+rVV10 supercell at one k-point, searched from several distortions in PBEsol, with the carrier's self-interaction avoided by taking its energy from an orbital of the distorted, neutral cell and its forces from a run with a twentieth of it, and corrected for the cell's size", "program": "VASP 6.6.1, with our DFT code for the permittivities, and pydefect 0.10.1 for the correction", "known_error": "In 34 cases in oxides and halides, of which only three were free holes, it agreed with measurement on whether a carrier traps itself."}, "caution": "Some of these results are doubtful; see the notes after them.", "structure": {"cell": {"a": 9.775, "b": 4.915, "c": 9.314, "beta": 117.87}, "sites": [["Ba", "4e", 0, 0.1279, 0.25], ["Se", "8f", 0.1567, 0.3711, 0.0271]], "relaxed_in": "r²SCAN+rVV10", "starting_structure": "a measured one from the Crystallography Open Database"}, "values": {"trapping_energy_eV": null}, "ground_state": {"method": "r²SCAN+rVV10", "program": "our DFT code", "energy_above_hull_meV_per_atom": 11, "magnetic_order": "none"}, "notes_on_the_results": {"notes": ["The supercell has 48 atoms, and its images lie 9.9 Å apart. In that cell, at one mean-value k-point, away from Γ, VASP relaxed two starting distortions with PBEsol. In r²SCAN+rVV10, at that k-point, the undistorted cell's lowest empty orbital is 92% on Se and 8% on Ba, counting only what lies within spheres about the atoms, which would miss much of it if it is s-like. The electron's level is the energy of the lowest empty orbital of the distorted, neutral cell.", "Self-trapping energy: not settled, since from one starting structure its level reached the other band edge, which a semilocal gap puts too near, and the method can't follow it there.", "No starting structure that finished left the electron localised.", "The remaining notes are on the crystal's structure and ground state.", "At its size, the gap in r²SCAN+rVV10 is typically 20 to 40% too narrow, by our tests, and can be under half the real one."]}, "run_times": {"this_property": ["Our DFT code, r²SCAN single point, 2 runs (6 atoms): 7 s (60 k-points) and 14 s (240 k-points) on 4 vCPUs (AMD EPYC).", "Our DFT code, r²SCAN single point with band energies, 4 runs (6 atoms, 60 k-points): from 6 s (bands at 15 k-points) to 15 s (bands at 103 k-points) on 4 vCPUs (AMD EPYC), summing to 40 s.", "Our DFT code, r²SCAN DFPT Γ-point phonons, permittivity and Born charges with their ground state (6 atoms, 120 k-points, 800-point k-mesh for the density and further k-points of its own for the field's response): 2.3 min on 16 vCPUs (AMD EPYC)."]}}